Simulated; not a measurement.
{"formula": "Sr3FeN3", "space_group": "Cmcm", "property": "orbital make-up of the electronic states", "method": {"name": "r²SCAN, with Löwdin's projections of the states", "program": "our DFT code", "known_error": "In our tests on 61 crystals, our DFT code and VASP agreed within 0.05 eV on a centre and 1 point on a share nine times in ten, but another choice of orbitals often changes a share by 10 to 60% of itself, and typically moves a centre by 0.1 eV, or by 0.3 for an early metal's d and 0.7 for a metal's p."}, "notes": ["Our DFT code projects the states on free atoms' orbitals, made orthogonal by Löwdin's method, and our own script averages over energy, so counts and shares are approximate.", "A shell's centre is the mean energy of the middle 80% of its filled states, over all its element's atoms, and its marks are the means around their 10% and 90% points. Its count includes its share of the bonds, so a formally empty shell has one too.", "What a shell has below the lowest energy that is counted, as in the 2s bands of N, O and F, is left out, so its count can be short.", "Energies are from the valence-band top, and states are counted down to −12 eV. A shell may have gaps between its marks, so its centre is a mean and needn't be a level. Weight in a distant band can pull a mark far out, and the centre too.", "The shares of the highest filled and the lowest empty state are means over any states that are degenerate with them. Those within 0.3 eV can differ, since a flatter band nearby can outweigh that state.", "The rest of the states lies in shells that aren't named, such as most elements' outer s, or in no orbital, as between the atoms. Most metals' empty p shells aren't projected on, so their neighbours' counts and shares take in part of that weight.", "The empty d shell of Sr is projected on for the shares, and not for the counts.", "The d shell of Sr is wide enough to take in part of the neighbours' states, so its weight in the filled states can be too high.", "The remaining notes are on the crystal's structure and ground state.", "r²SCAN can choose the wrong magnetic order, or give one to a crystal that really has none."], "caution": "The crystal's structure or ground state is in some doubt; see the notes after the results.", "values": {"filled_shells": {"Fe 3d": {"electrons_per_atom": 6.2, "centre_eV": -3.38, "lower_mark_eV": -4.9, "upper_mark_eV": -1.1}, "N 2p": {"electrons_per_atom": 4.6, "centre_eV": -2.87, "lower_mark_eV": -4.5, "upper_mark_eV": -1.2}}, "shares_within_0.3_eV_of_the_valence_band_top_percent": {"N 2p": 51, "Fe 3d": 28, "Sr 4d": 15, "the rest": 6}, "shares_within_0.3_eV_of_the_conduction_band_bottom_percent": {"N 2p": 34, "Fe 3d": 32, "Sr 4d": 25, "the rest": 9}, "shares_of_the_highest_filled_state_percent": {"N 2p": 57, "Fe 3d": 27, "Sr 4d": 11, "the rest": 5}, "shares_of_the_lowest_empty_state_percent": {"Fe 3d": 34, "N 2p": 32, "Sr 4d": 22, "the rest": 11}}, "structure": {"cell": {"a": 8.924, "b": 10.508, "c": 5.365}, "sites": [["Sr", "4c", 0, 0.1089, 0.25], ["Sr", "8g", 0.2132, 0.3797, 0.25], ["Fe", "4c", 0, 0.6999, 0.25], ["N", "4c", 0, 0.8727, 0.25], ["N", "8g", 0.1887, 0.6365, 0.25]], "relaxed_in": "r²SCAN", "starting_structure": "a guess, made by putting other elements into a known structure and scaling its cell"}, "ground_state": {"method": "r²SCAN", "program": "our DFT code", "energy_above_hull_meV_per_atom": 55, "magnetic_order": "antiferromagnetic"}, "notes_on_the_results": {"notes": ["The remaining notes are on the crystal's structure and ground state.", "The crystal lies 55 meV per atom above another structure of this formula, one from the Materials Project in space group P6_3/m.", "Without a U, the gap in r²SCAN of a compound with moments on an open d shell can be several times too narrow."]}, "run_times": {"this_property": ["Our DFT code, r²SCAN single point with density of states, 2 runs (28 atoms, 75 k-points, 384-point k-mesh for the density of states, spin-polarised): 1.7 to 1.9 min each on 16 vCPUs (AMD EPYC).", "Of these, the runs added for the analysis of the shells (methods run: r²SCAN) used 31 vCPU-minutes.", "Of these, the runs added for the analysis of the band edges (methods run: r²SCAN) used 27 vCPU-minutes.", "A calculation may also rest on runs that weren't added for it."]}}